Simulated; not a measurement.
{"formula": "Ba2InOsO6", "space_group": "Fm-3m", "property": "magnetocrystalline anisotropy and orbital moments", "method": {"name": "r²SCAN with spin–orbit coupling, in the projected form, by second variation", "program": "dft", "known_error": "On insulators with first-row d³ or high-spin d⁵ ions in our tests, it missed the measured anisotropy by up to 0.35 meV per magnetic atom. On eight of those in the DFT code, second variation missed by up to 0.13 meV, which was half of that crystal's measured value, and gave the wrong sign for one with a tiny anisotropy. r²SCAN has no unique form for spins that can tilt. On 60 random magnets with small cells, in the DFT code but with older PAW data and coarser k-meshes, the spin–orbit part in its multicollinear form, which we trust less, differed from the projected form's by a median of 21%, and had the other sign for 6. In the projected form, second variation came within 10% of self-consistent runs for 56 of the 58 of those that had both."}, "notes": ["These values belong to the calculated collinear order, which may well not be the real one, and another order would have others.", "With so heavy an element, second variation can be a third off a self-consistent result.", "With 4d and 5d ions we have set three insulators against measurements, whose sizes are uncertain by a factor of two or three. For SrRu₂O₆ and NaOsO₃ r²SCAN gave the measured easy axis, but a smaller size, by up to about five times, or fifteen with canting left out. For (NH₄)₂ReF₆, with rubidium standing in for its ammonium, it gave about twice the size that a powder's susceptibility suggests, and the other sign.", "The anisotropy is for 0 K, and includes the dipolar energy. We haven't tested the orbital moments against measurements.", "The remaining notes are on the crystal's structure and ground state.", "The magnetic orders were compared without spin–orbit coupling, which is strong on Os, and can change which is lowest.", "r²SCAN can choose the wrong magnetic order, or give one to a crystal that really has none."], "caution": "The crystal's structure or ground state is in some doubt; see the notes after the results.", "values": {"anisotropy_constant_MJ_per_m3": 1.18, "anisotropy_energy_meV_per_magnetic_atom": 1.0, "easy_axis": "c", "direction_is_clear_of_the_known_error": true, "orbital_moments_μB": {"spins along c": {"Os": -0.101, "O": 0.009}, "spins along [110]": {"Os": -0.101, "O": 0.009}}}, "structure": {"cell": {"a": 8.237}, "sites": [["Ba", "8c", 0.25, 0.25, 0.25], ["In", "4a", 0, 0, 0], ["Os", "4b", 0.5, 0.5, 0.5], ["O", "24e", 0.2608, 0, 0]], "relaxed_in": "r²SCAN", "starting_structure": "a calculated one from the Materials Cloud three-dimensional crystals database, as copied in the data set Massive Atomic Diversity"}, "ground_state": {"method": "r²SCAN", "program": "dft", "energy_above_hull_meV_per_atom": 0, "magnetic_order": "antiferromagnetic"}, "notes_on_the_results": {"notes": ["In the calculated order, spins are opposed in 2/3 of the Os–Os pairs at 5.82 Å and in none at 8.24 Å. The real crystal's pattern can be another.", "Spin–orbit coupling is added to the collinear state by second variation. In r²SCAN the spin moments within atomic spheres are Os ±1.36, O ±0.12 μB. Without spin–orbit coupling, and on a rough k-mesh, the gap is about 1.2 eV.", "The easy axis is c. Spins at right angles to it, along [110], cost 1.03 meV per magnetic atom more, so K = 1.18 MJ/m³, to within about 0.01 from the k-points and their smearing. The order has less symmetry than the crystal, and this is for the domain whose spins are reversed by the shortest step along [011] and kept by that along [110].", "In meV per magnetic atom, the energy along [110] less that along c is made of +1.04 from spin–orbit coupling in second variation and −0.01 from the dipolar fields between the atoms (without a sample's shape). Half the change in each element's spin–orbit energy is Ba −0.02, In +0.01, Os +0.68, O +0.00. That splits what two elements cause together equally between them, and would add up to the first part if second order were exact. Here the shares add up to +0.67, which is far from it, so they are at best a rough guide to which element causes the anisotropy.", "Orbital moments are means over a site's atoms, projected on orthogonalised (Löwdin) atomic orbitals, in second variation, and positive where parallel to the atom's spin.", "The dipolar part is summed over the spin density of the run without spin–orbit coupling. It leaves out each atom's field on itself, taking an atom to be all the points that lie nearest to it.", "In its projected form, r²SCAN sees the spin density only along the direction that is being tested, so a tilt of the spins away from that direction has no exchange field.", "The finest k-mesh has 256 points, with a smearing of 0.05 eV. The directions are compared by their free energies at that smearing. The PAW data and the cutoff, of 594 eV, are the defaults of the DFT code.", "The remaining notes are on the crystal's structure and ground state.", "Without a U, the gap in r²SCAN of a compound with moments on an open d shell can be several times too narrow."]}, "run_times": {"this_property": ["r²SCAN single point (20 atoms, 32 k-points, spin-polarised): 16 s on 4 vCPUs (Intel Xeon).", "NumPy and SciPy, dipolar sum over the spin density: 14 s on 4 vCPUs (Intel Xeon).", "r²SCAN single point with force-theorem magnetic anisotropy, continued from the converged state, 2 runs (20 atoms, 32 k-points, spin-polarised): 52 s and 2.6 min (256-point k-mesh for the non-self-consistent bands) on 4 vCPUs (Intel Xeon).", "Together these used 16 vCPU-minutes."]}}